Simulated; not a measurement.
{"step": "Co(CH2CHCH2)(CO)2* → Co(CH2CHCH2)(CO)* + CO*", "face": "CoSi₂(110)", "about": "Part of a network of reactions for the thermal atomic layer deposition of CoSi2 on itself. The slab was cut from the crystal at rev-vdW-DF2's lattice (a = 5.349 Å), and is 7.6 Å thick, with its lowest 60% of atoms held and Co and Si outermost. In rev-vdW-DF2 its surface energy is 16% above that of the lowest face that was tried, (111), at chemical potentials midway between those of the film's equilibria with its two neighbouring solids. In rev-vdW-DF2's tests of this slab with Cl, CO and an adatom, a finer k-mesh than the energies' moved an energy of adsorption by up to 0.03 eV (1.8%), a wider cell (where the site was the same) by 0.02 eV (1.3%), and more held layers by 0.03 eV (1.8%), where the percentages are of those energies' mean size.", "method": "Plane-wave PAW DFT in our DFT code. rev-vdW-DF2 made the structures and vibrations, from starts that learned potentials proposed, and r²SCAN+rVV10, optB88-vdW and RPBE are single points on those structures. optB88-vdW is close kin to rev-vdW-DF2, so their agreement shows little, and RPBE has no dispersion, so it binds large fragments too weakly. A star marks what is adsorbed. Each fragment is alone in its cell on a clean face, where a film that grows is crowded and rough. Energies are electronic, with no zero-point energy unless they say so. The slab is Co30Si60, with its lowest 54 atoms held, in a cell of 1.21 nm² by 25 Å, with a dipole correction. Its k-mesh is 2×2 shifted for structures and 3×3 shifted for energies, which are extrapolated from a Gaussian smearing of 0.2 eV. Each energy had a search for lower electronic states. rev-vdW-DF2's also tested for a magnet, and the other methods have spin only where it found one. Wavenumbers are with the slab held still, so by the reduced mass the stretch of a bond to one of its atoms is too low, by up to about half where that atom is much the lighter. Reactants and products are each at their lowest found, and apart, from runs that aren't among those timed here. Atoms count as bonded within 1.22 times the sum of their covalent radii plus 0.1 Å, and hollows of different stacking aren't told apart.", "search": "The learned potential PET-MAD began 18 scans and 40 guesses with the bonds half made, and refined the lowest, which it also tried at 24 other places. Another learned potential climbed from 32 copies of the lowest tops. DFT tried 4 of the lowest paths, and a lower one may exist. Moves between sites and conformers are taken to be faster than the step. One calculator jumped between all these structures, which is the likely cause of any warning on its trajectory's energy.", "known_errors": ["Against 15 barriers of small molecules on Ru, Rh, Ir and NiAl, derived from measurements (three are those of functionals that match molecular beams, one of them RPBE), the mean absolute error was 0.41 eV (46% of the mean size) in rev-vdW-DF2, 0.50 (55%) in r²SCAN+rVV10, 0.35 (39%) in optB88-vdW and 0.16 (18%) in RPBE. On average rev-vdW-DF2 put the 7 from the gas 0.56 eV (77%) too low, the 5 splittings on the surface 0.29 eV (31%) too low and the 3 recombinations 0.28 eV (22%) too high. In rev-vdW-DF2, 29 differences between them of over 0.2 eV (0.87 on average) were 58% off, and 86% had the right sign. So rev-vdW-DF2 missed our pass mark (0.2 eV and 25%, with differences under 50% off and 85% right in sign). RPBE met it. Trends between faces are barely tested. No measured case had a halogen, a precursor or a large ligand, or was on Mo or a silicide.", "In all 26 whole reactions that were checked against tabulated enthalpies (of metal halides, carbonyls and RuO₄), all four methods put the way from the gaseous precursor to the film too far uphill, by a mean 1.6 to 1.9 eV a molecule (47% to 57% of the mean size). Their spread doesn't show this error, and how it's shared among the steps is unknown.", "A random 162 steps were searched again on PET-MAD alone, about three times as hard and from another seed. In rev-vdW-DF2 its top was over 0.1 eV lower (about 14% of a typical barrier) in 24, and that much higher in 11. Only 10 of the lower ones were converged saddles that lead to the products, and those were at most 0.5 eV lower.", "As a test of the program alone, VASP made r²SCAN+rVV10 single points on the same structures for 1099 steps of smaller fragments without spin. Its barriers differed from our DFT code's by a mean 0.004 eV (0.6% of their mean size), and by at most 0.03."], "outcome": "The top is a saddle that was converged on DFT's forces, with a negative curvature along its mode. DFT relaxations from its two sides gave the structures before and after it. Those could stop at 0.05 eV/Å, so either may be a shelf and no true minimum. The saddle's mode hardly changes the reacting Co–C distance, so it's mainly another motion, such as a turn, a slide or an approach to the slab.", "top_above_the_reactants_eV": {"rev-vdW-DF2": 0.55, "r²SCAN+rVV10": 0.62, "optB88-vdW": 0.55, "RPBE": 0.64, "range": "0.09 eV, 15% of their mean size (0.07 eV without RPBE)"}, "reaction_energy_eV": {"rev-vdW-DF2": -0.31, "r²SCAN+rVV10": -0.44, "optB88-vdW": -0.27, "RPBE": -0.38, "range": "0.17 eV, 49% of their mean size (0.17 eV without RPBE)", "signs": "agree"}, "rates": {"about": "By transition-state theory, at kT/h over the highest in free energy of the top and the two sides, with no tunnelling, diffusion or count of equivalent paths. Where two fragments meet, a constant is per site, and is to be multiplied by both coverages. The adsorbate's atoms vibrate harmonically on a rigid slab, with imaginary modes and those under 50 cm⁻¹ raised to that, which understates the entropy of what is loosely bound.", "°C": [200, 300, 400], "forward": {"rev-vdW-DF2_zero_point_change_to_the_top_eV": -0.04, "rev-vdW-DF2_prefactor_over_the_top_at_300_°C_per_s": "4.9e+12", "log10_rate_constant_per_s": {"rev-vdW-DF2": [7.2, 8.2, 8.9], "r²SCAN+rVV10": [6.5, 7.6, 8.4], "optB88-vdW": [7.3, 8.2, 8.9], "RPBE": [6.3, 7.4, 8.2], "range": [1.0, 0.8, 0.7], "range_without_RPBE": [0.8, 0.6, 0.5]}}, "backward": {"rev-vdW-DF2_zero_point_change_to_the_top_eV": -0.02, "rev-vdW-DF2_prefactor_over_the_top_at_300_°C_per_s": "2.6e+12", "log10_rate_constant_per_s": {"rev-vdW-DF2": [3.4, 5.0, 6.1], "r²SCAN+rVV10": [1.4, 3.3, 4.7], "optB88-vdW": [3.9, 5.4, 6.5], "RPBE": [1.7, 3.6, 4.9], "range": [2.5, 2.1, 1.8], "range_without_RPBE": [2.5, 2.1, 1.8]}}}, "in_rev-vdW-DF2": {"apart": {"Co(CH2CHCH2)(CO)2*": "Co to 2 Co and 2 Si; C to 1 Si; C to 1 Co", "Co(CH2CHCH2)(CO)*": "Co to 2 Co and 2 Si; C to 1 Co; C to 1 Co and 1 Si", "CO*": "C to 1 Co"}, "along_the_path": {"before": {"eV_against_the_top_on_the_structures_mesh": -0.03, "parting_Co1–C10_Å": 1.98, "bonded": "Co to 1 Co and 2 Si; C to 1 Si; C to 1 Co"}, "top": {"eV_against_the_top_on_the_structures_mesh": 0.0, "parting_Co1–C10_Å": 1.98, "bonded": "Co to 1 Co and 2 Si; C to 1 Si; C to 1 Co"}, "after": {"eV_against_the_top_on_the_structures_mesh": -0.63, "parting_Co1–C10_Å": 3.32, "bonded": "Co to 1 Co and 2 Si; C to 1 Si; C to 1 Co (×2); H to 1 Co"}}, "at_the_top": {"bonds_to_the_slab_Å": {"Co1–Si(s)": [2.23, 2.63], "Co1–Co(s)": [2.58], "C2–Si(s)": [1.95], "C10–Co(s)": [1.88]}, "own_bonds_Å": {"Co1–C5": 2.15, "C2–C5": 1.49, "Co1–C7": 2.11, "C5–C7": 1.39, "Co1–C10": 1.98, "C10–O11": 1.18, "Co1–C12": 1.74, "C12–O13": 1.16}, "bader_charge_e": -0.94, "bader_charges_e": {"Co1": 0.26, "C2": -0.6, "C5": -0.11, "C7": -0.1, "C10": 0.75, "O11": -1.09, "C12": 0.9, "O13": -1.12}, "work_function_eV": {"clean": 5.09, "with_it": 4.93}, "d_band_centre_of_the_bonded_atoms_when_clean_eV": -1.17, "largest_move_of_a_slab_atom_Å": 0.19, "wavenumbers_cm-1": "26i 53 71 78 96 113 147 178 207 245 267 292 371 374 421 428 443 470 546 556 631 766 897 938 950 1020 1110 1169 1223 1328 1377 1484 1823 1969 2695 2861 3031 3034 3120", "structure_Å": "Co1 0.00 0.00 1.63; C2 -1.24 -2.79 1.87; H3 -2.27 -2.36 2.01; H4 -1.30 -3.78 2.37; C5 -0.25 -1.92 2.58; H6 0.75 -2.35 2.73; C7 -0.67 -0.89 3.42; H8 -0.02 -0.52 4.21; H9 -1.74 -0.71 3.56; C10 1.94 -0.07 2.03; O11 2.46 -0.09 3.08; C12 -0.47 1.45 2.45; O13 -0.76 2.38 3.09; Co(s) 2.12 -0.14 0.17; Si(s) -2.09 0.33 0.06; Si(s) 0.34 1.33 -0.13; Si(s) -1.11 -3.31 0.00"}}, "run_times": ["a search for a fragment's poses with the learned potential PET-MAD (103 atoms): 1,797 s on 16 vCPUs (AMD EPYC).", "a search for a step's saddles with the learned potential PET-MAD (103 atoms): 2,964 s on 16 vCPUs (AMD EPYC).", "rev-vdW-DF2 search for a saddle and its ends in our DFT code, with the learned potential PET-MAD choosing the steps, 2 runs (103 atoms): 1,342 to 1,517 s each on 16 vCPUs (AMD EPYC, Intel Xeon).", "rev-vdW-DF2 relaxation of a slab in our DFT code (90 atoms): 25 s on 16 vCPUs (AMD EPYC).", "rev-vdW-DF2 single point on a slab in our DFT code, with a search for lower electronic states, 3 runs (90 to 103 atoms): 59 to 872 s each on 16 vCPUs (AMD EPYC, Intel Xeon).", "r²SCAN+rVV10 single point on a slab in our DFT code, with a search for lower electronic states, 2 runs (90 to 103 atoms): 132 to 232 s each on 16 vCPUs (AMD EPYC, Intel Xeon).", "optB88-vdW single point on a slab in our DFT code, with a search for lower electronic states, 2 runs (90 to 103 atoms): 60 to 154 s each on 16 vCPUs (Intel Xeon).", "RPBE single point on a slab in our DFT code, with a search for lower electronic states, 2 runs (90 to 103 atoms): 38 to 91 s each on 16 vCPUs (AMD EPYC, Intel Xeon).", "searches for saddles and their ends with a learned potential, and not DFT (103 atoms): 46 s on one shared H100.", "rev-vdW-DF2 force constants of an adsorbate by finite differences in our DFT code, 3 runs (103 atoms): 479 to 772 s each on 16 vCPUs (AMD EPYC, Intel Xeon)."]}